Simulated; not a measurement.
{"formula": "Ti3SiN4", "space_group": "Pm-3m", "property": "barrier to an atom's migration", "of": {"atom": "N", "mechanism": "interstitial", "path": "the easiest"}, "method": {"name": "a search for hops in the learned potential PET-OMat, which gave no path to be calculated in r²SCAN", "program": "UPET 0.3.1 and ASE 3.30", "known_error": "For self-interstitials in our tests, plain r²SCAN was within 0.06 eV of the measured barrier in four pure metals, and 0.8 eV above it in platinum."}, "notes": ["Within one search, any second potential only recalculates the energies, with no atom moved, and its figures aren't given here."], "caution": "Some of these results are doubtful; see the notes after them.", "values": {"barrier_eV": null}, "structure": {"cell": {"a": 4.228}, "sites": [["Ti", "3c", 0, 0.5, 0.5], ["Si", "1a", 0, 0, 0], ["N", "1b", 0.5, 0.5, 0.5], ["N", "3d", 0.5, 0, 0]], "relaxed_in": "r²SCAN", "starting_structure": "an ordered model of a disordered alloy, made by putting other elements into a structure from the Materials Project or the Crystallography Open Database and relaxing it with the learned potential PET-OMat"}, "ground_state": {"method": "r²SCAN", "program": "dft", "energy_above_hull_meV_per_atom": 467, "magnetic_order": "antiferromagnetic", "kind_of_order_is_decided_in_this_method": false}, "notes_on_the_results": {"notes": ["No barrier is given, since the perfect crystal is unstable in the learned potential PET-OMat: relaxed from small random shifts, its atoms end up to 0.6 Å from their sites, and its energy falls by 104 meV per atom, which is too far for the search to follow hops between those sites. That rests on structures that the potential relaxed and DFT didn't.", "The remaining notes are on the crystal's structure and ground state.", "The magnetic order is undecided, since the lowest states are too close to rank with confidence. Only some starts reach its moments, and DFT often gives such a metal moments that the real one lacks, so this one's may not be real."]}, "run_times": {"this_property": ["The learned potential PET-OMat, relaxations and nudged elastic bands for an interstitial's hops, unfinished (65 atoms): 23 s on 16 vCPUs (AMD EPYC)."]}}